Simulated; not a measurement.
{"formula": "Rb2NpCl6", "space_group": "Fm-3m", "property": "relaxed structure and formation energy", "method": {"name": "r²SCAN+rVV10", "program": "dft", "known_error": "On compounds of Pa to Cm in our tests, with or without rVV10, it missed over 50 measured formation enthalpies by 0.07 to 0.08 eV per atom and 147 volumes by 2.2% on average."}, "notes": ["A learned potential took the relaxation's first steps, and DFT finished it. No distortion of lower symmetry was looked for, except any that an order of spins or orbitals brings, so the crystal may be unstable against one.", "The values with spin–orbit coupling rest on a further run, with no atom moved and the spins started along c. All the others leave it out. With Pa to Cm we haven't tested the coupling's effect on the formation energy against measurement, and it can differ much between functionals and between programs.", "The hull is built from a list of measured and predicted phases of these elements, in the same method. Most of those were relaxed by a learned potential and then loosely by DFT, which in a few left the potential's cell as it was.", "In our tests the cohesive energies of Th to Cm missed by up to 1 eV per atom.", "The formation energy is relative to bcc Rb, α-Np and Cl₂ molecules.", "A partly filled 5f shell has several states in r²SCAN, and a calculation can end in one that is up to 0.1 eV per atom above the lowest, with another gap and another ranking of the magnetic orders.", "The moments on neptunium are the spins alone, without the orbital moment, which opposes the spin and is usually as large or larger. The real moments on neptunium, and their order, may be quite different, or they may vanish.", "Neptunium has no stable isotope, so this crystal is radioactive.", "With spin–orbit coupling a gap in r²SCAN+rVV10 is usually too narrow, so it needn't be nearer the real one than the gap without.", "r²SCAN+rVV10 can choose the wrong magnetic order, or give one to a crystal that really has none."], "caution": "Some of these results are doubtful; see the notes after them.", "structure": {"cell": {"a": 10.274}, "sites": [["Rb", "8c", 0.25, 0.25, 0.25], ["Np", "4a", 0, 0, 0], ["Cl", "24e", 0.2525, 0, 0]], "relaxed_in": "r²SCAN+rVV10", "before_relaxation": {"source": "a calculated one, made by putting other elements into a structure from the Materials Project or the Crystallography Open Database and relaxing it with the learned potential PET-OMat", "space_group": "Fm-3m", "cell": {"a": 10.682}, "sites": [["Rb", "8c", 0.25, 0.25, 0.25], ["Np", "4a", 0, 0, 0], ["Cl", "24e", 0.2439, 0, 0]]}}, "values": {"formation_energy_eV_per_atom": -2.33, "energy_above_hull_meV_per_atom": 6, "cohesive_energy_eV_per_atom": 3.94, "band_gap_eV": 1.75, "gap_is_direct": true, "least_direct_gap_eV": 1.75, "density_g_per_cm3": 3.8, "volume_Å3_per_atom": 30.13, "magnetic_order": "ferromagnetic", "kind_of_order_is_decided_in_this_method": false, "net_moment_μB_per_formula_unit": 3.0, "formation_energy_with_spin_orbit_eV_per_atom": -2.328, "band_gap_with_spin_orbit_eV": 1.64, "dimensions_of_bonding": 3, "is_polar": false, "nearest_neighbours_Å": {"Np–Cl": 2.59, "Rb–Cl": 3.63}, "neighbours": {"Rb": "12 Cl at 3.63 Å [RbCl₁₂ cuboctahedron]", "Np": "6 Cl at 2.59 Å [NpCl₆ octahedron]", "Cl": "1 Np at 2.59 Å and 4 Rb at 3.63 Å"}, "lowest_mixture_of_other_formulas": [{"formula": "RbNpCl6", "space_group": "P-31c", "share_of_atoms": 0.444, "formation_energy_eV_per_atom": -2.004, "structure_is_from": "Alexandria"}, {"formula": "Rb2NpCl5", "space_group": "Pnma", "share_of_atoms": 0.444, "formation_energy_eV_per_atom": -2.46, "structure_is_by_analogy": true}, {"formula": "RbCl", "space_group": "Pm-3m", "share_of_atoms": 0.111, "formation_energy_eV_per_atom": -2.282, "structure_is_from": "the Materials Project"}], "energy_above_that_mixture_meV_per_atom": -93}, "notes_on_the_results": {"notes": ["Another state ties with parallel spins, which are shown by convention.", "The crystal lies 6 meV per atom above another structure of this formula, one built by analogy with a form of Rb₂PuCl₆, in space group P6_3mc. That structure has a formation energy of −2.336 eV per atom and 29.7 Å³ per atom, and is listed with 18 atoms in its primitive cell. On its own mesh of k-points, that structure's gap is 1.8 eV in r²SCAN+rVV10 (a full calculation may find another magnetic order, and a gap that differs by about 1 eV).", "The RbCl in the mixture lies 5 meV per atom below its usual form, which is in space group Fm-3m (COD 9009736).", "The magnetic order is undecided, since the lowest states are too close to rank with confidence. The spins lie 7.3 Å or more apart and hardly couple, so they would be paramagnetic at all but the lowest temperatures.", "The gap depends on the order: in r²SCAN+rVV10 and on the same k-points, another state, with opposed spins and no net moment, has a gap that is 0.12 eV wider.", "The band gap is direct, at L. Both edges of the gap belong to the majority spin. r²SCAN puts the filled 5f levels of neptunium too high and the empty ones too low, so the real gap may be much wider than r²SCAN's, as it was by 1.5 to 2 eV in our tests of three dioxides."]}, "run_times": {"relaxation_and_ground_state": ["r²SCAN+rVV10 single point, 8 runs: from 21 s (9 atoms, 3×3×3 k-mesh, light settings) to 53 s (18 atoms, 16 k-points, spin-polarised, light settings) on 4 vCPUs (Intel Xeon), summing to 5.1 min.", "r²SCAN+rVV10 single point (18 atoms, 108 k-points, spin-polarised): 45 s on 16 vCPUs (Intel Xeon).", "r²SCAN+rVV10 relaxation (9 atoms, 3×3×3 k-mesh, spin-polarised, 8 steps): 3.4 min on 4 vCPUs (Intel Xeon).", "r²SCAN+rVV10 single point with band energies (9 atoms, 6×6×6 k-mesh, bands at 20 k-points, spin-polarised): 18 s on 16 vCPUs (Intel Xeon).", "r²SCAN+rVV10 single point with band energies, 2 runs (9 atoms, spin-polarised): 49 s (3×3×3 k-mesh, bands at 11 k-points) and 53 s (6×6×6 k-mesh, bands at 3 k-points) on 4 vCPUs (Intel Xeon).", "r²SCAN+rVV10+SOC single point with band energies, 2 runs (9 atoms, 3×3×3 k-mesh): 47 s (with a search for the band edges over many further k-points) and 63 s (bands at 11 k-points) on 16 vCPUs.", "Together these used 87 vCPU-minutes."]}}